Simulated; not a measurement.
{"formula": "LiAlO2", "space_group": "R-3m", "property": "quasiparticle band gap", "method": {"name": "G₀W₀ from r²SCAN, without phonons or spin–orbit coupling", "program": "dft", "known_error": "In our tests on 11 crystals to which it gave over 7 eV, G₀W₀ from r²SCAN missed the measured band gap by 0.45 eV on average and by up to 0.9, and was too wide in all five oxides and too narrow in three of four fluorides."}, "notes": ["Excitons absorb light below this gap: by some tens of meV in a covalent semiconductor, by up to several tenths of an eV in an oxide, and by 1 to 4 eV where molecular ions or separate groups, such as NO₂⁻ or VO₄³⁻, hold them.", "The DFT code gives the quasiparticle levels, and our own scripts extrapolate them in plane waves and k-points and interpolate them onto a denser mesh of k-points.", "Coordinates of k are in the reciprocal axes of the conventional cell.", "The remaining notes are on the crystal's structure and ground state.", "The measured crystal that matches it was made under high pressure, and may be only metastable at normal pressure."], "values": {"band_gap_eV": 10.1, "gap_type": "indirect", "valence_top_at": "near k = (0.08, 0.08, 0)", "conduction_bottom_at": "Γ", "least_direct_gap_eV": 10.21, "least_direct_gap_at": "Γ", "numerical_error_eV": 0.06, "quasiparticle_weight_at_valence_top": 0.82, "quasiparticle_weight_at_conduction_bottom": 0.86, "gap_between_the_same_states_in_r²SCAN_eV": 7.47, "gap_between_the_same_states_with_bare_exchange_eV": 17.5}, "structure": {"cell": {"a": 2.797, "c": 14.162}, "sites": [["Li", "3a", 0, 0, 0], ["Al", "3b", 0, 0, 0.5], ["O", "6c", 0, 0, 0.2385]], "relaxed_in": "r²SCAN", "starting_structure": "a measured one from the Crystallography Open Database"}, "ground_state": {"method": "r²SCAN", "program": "dft", "energy_above_hull_meV_per_atom": 0, "band_gap_eV": 7.47, "magnetic_order": "none"}, "notes_on_the_results": {"notes": ["On 256 k-points, with the screening and the empty bands cut off at 100 eV, G₀W₀'s gap is an unconverged 9.61 eV. Extrapolating the mesh, from 128 and 256 points, changes that by 0.00 eV. Extrapolating the basis, by runs with harder PAW files and cutoffs of up to 600 eV on a coarser mesh, changes it by +0.49 eV. An edge lies between the mesh's points, where the correction is interpolated. The numerical error is about ±0.06 eV, mostly from the basis.", "Leaving out phonons usually makes so wide a gap wider than the real one, but G₀W₀ itself can fall short here, and the two errors then partly cancel: against measured gaps with the phonons' narrowing removed, G₀W₀ from r²SCAN was 0.3 eV too narrow in MgO and 0.9 in LiF."]}, "run_times": {"this_property": ["G₀W₀@r²SCAN quasiparticle energies with their ground state, 6 runs (4 atoms): from 5 s (16 k-points, 82 bands, 100 eV screening cutoff) to 21 s (16 k-points, 1,080 bands, 600 eV screening cutoff) on 4 vCPUs (Intel Xeon), summing to 60 s.", "r²SCAN single point with band energies (4 atoms, 256 k-points, bands at 23 k-points): 4 s on 4 vCPUs (Intel Xeon).", "Together these used 4.3 vCPU-minutes."]}}